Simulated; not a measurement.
{"formula": "SrZnAl3", "space_group": "Cmcm", "property": "Bader charges", "method": {"name": "r²SCAN, with Bader's analysis of the density", "program": "our DFT code", "known_error": "In our tests on over 100 crystals, our DFT code's and VASP's mean charges of an element differed by 0.01 e in the median, and by about 0.3 e at most, in perchlorates, where our DFT code's match a calculation with all the electrons."}, "notes": ["Sites are numbered by element in the order of the structure's list, and are given only where an element's atoms differ by 0.05 e or more.", "A Bader charge is not an oxidation state: in a salt it's usually smaller, and in an alloy it also counts how the atoms share the space.", "Our own script averages the atoms' charges, and gives any maximum of the density on a bond between two like atoms of a non-metal or metalloid to those atoms.", "Electrons between the atoms, as in an electride, count as an atom's unless the density has a maximum there."], "values": {"mean_charges_e": {"Sr": 1.32, "Zn": -1.42, "Al": 0.03}, "charges_of_unlike_sites_e": {"Al1": -0.33, "Al2": 0.21}, "mean_basin_volumes_Å3": {"Sr": 19.2, "Zn": 26.0, "Al": 20.1}}, "structure": {"cell": {"a": 6.07, "b": 11.454, "c": 6.06}, "sites": [["Sr", "4c", 0, 0.2481, 0.25], ["Zn", "4c", 0, 0.6381, 0.25], ["Al", "4c", 0, 0.8622, 0.25], ["Al", "8e", 0.2589, 0, 0]], "relaxed_in": "r²SCAN", "starting_structure": "a calculated one from the Open Quantum Materials Database"}, "ground_state": {"method": "r²SCAN", "program": "our DFT code", "energy_above_hull_meV_per_atom": 0, "magnetic_order": "none"}, "run_times": {"this_property": ["Our DFT code, r²SCAN single point with Bader charges (10 atoms, 448 k-points): 21 s on 4 vCPUs (AMD EPYC)."]}}